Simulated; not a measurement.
{"material": "amorphous Ti₀.₉B₀.₁O₁.₁₉N₀.₅₁ on 4H-SiC", "family": "amorphous insulators on GaN and silicon carbide", "design": {"channel": "4H-SiC", "host": "Ti", "guest": "B", "share": 0.1, "nitrogen": 0.3}, "what": "one cell of amorphous Ti₀.₉B₀.₁O₁.₁₉N₀.₅₁", "formula": "Ti36B4N20O48", "method": "Quenched from the melt with the learned potential PET-MAD, which also gave the vibrations, and relaxed with its cell in r²SCAN (our DFT code). The gap with vibrations is from one snapshot, so its difference from the gap at rest is noisy. A gap is at Γ. It passes over one filled level for every 20 anions, and up to as many empty ones that are spread over fewer than ten atoms. Our DFT code is version 0.2.0, and VASP is version 6.6.1, in our patched build r10. PET-MAD gives forces in two ways, as the gradient of its energy and by a quicker direct prediction, which needn't agree with it. This cell was quenched with the gradient, and the glasses in the method's own check against measurements with the direct forces. The optical permittivity is from r²SCAN in VASP.", "check_against_measurements": {"summary": "Barriers for holes were compared with 18 photoemission values from three groups, mostly of simple oxides on GaN. A change of insulator within one group's values was 0.63 eV off, against 1.03 eV for predicting no change, but among the metal oxides alone it was hardly better than predicting no change. Barriers for electrons failed the same check (1.6 eV off, no better than no change), and oxynitrides, the interface's own dipole and the other properties are unchecked.", "properties": {"barrier for holes": {"bar": "missed, with an error in a change of 0.63 eV, where 0.5 was allowed and predicting no change gives 1.03", "least_change_taken_as_resolved": "0.65 eV"}}, "failed": {"barrier for electrons": "an error in a change of 1.63 eV, against a bar of 0.50 and 1.60 for predicting no change"}}, "known_limit": "Against 12 measured cases on GaN and SiC, ten of this method's conduction edges were within about 0.8 eV, as often high as low. MgO's was about 3 eV too low, and that of an oxide of Al and Ti 1.5 eV too high. So a change in the barrier for electrons between insulators was no better than predicting none.", "caveats": ["By our own rule, a cell is partly crystallised if its cations' strongest Bragg peak is over half a perfect crystal's. Glassy ones have 0.15 to 0.4 of it, and some lie between.", "The hybrid's gaps of these glasses can miss those of real films by about 2 eV either way. Silica's is 9.9 eV against a measured 8.9 (Afanas'ev and Stesmans, 2000), and MgO's barriers on GaN are 2.3 eV for holes and 0.1 for electrons, against a measured 1.2 and 2.8 (Supardan and colleagues, 2019)."], "quench_ps": 13.8, "partly_crystallised": false, "density_g_cm3": 3.422, "optical_permittivity_zz": 6.004, "gap_ev": {"r2scan": 2.354, "hse06": 3.286, "dielectric_dependent_pbe0": 3.365, "dielectric_dependent_pbe0_with_vibrations": 3.212}, "cations": {"B": {"anions_around": 3.0, "median_bond_angstrom": 1.397}, "Ti": {"anions_around": 5.333, "median_bond_angstrom": 1.949}}, "largest_force_left_ev_angstrom": 0.041, "structure_from_learned_potential": {"lattice_angstrom": [[11.107, 0.0, 0.0], [0.0, 11.107, 0.0], [0.0, 0.0, 11.107]], "sites_fractional": [["N", 0.94, 0.7327, 0.6946], ["O", 0.2171, 0.5568, 0.244], ["O", 0.4856, 0.6813, 0.3841], ["O", 0.9652, 0.1642, 0.1167], ["N", 0.2701, 0.1556, 0.7903], ["O", 0.45, 0.9282, 0.1793], ["Ti", 0.5151, 0.1601, 0.5723], ["Ti", 0.3463, 0.3039, 0.7387], ["Ti", 0.2182, 0.1325, 0.3967], ["O", 0.7121, 0.3797, 0.2115], ["Ti", 0.58, 0.6111, 0.7659], ["O", 0.0245, 0.9275, 0.8636], ["N", 0.6189, 0.5392, 0.1094], ["Ti", 0.8703, 0.2964, 0.1574], ["Ti", 0.2184, 0.2155, 0.95], ["O", 0.6221, 0.7533, 0.6724], ["Ti", 0.6489, 0.2713, 0.3393], ["Ti", 0.0185, 0.8075, 0.2111], ["N", 0.2221, 0.6518, 0.5178], ["O", 0.3845, 0.9305, 0.8114], ["Ti", 0.8035, 0.7391, 0.3574], ["Ti", 0.1119, 0.7149, 0.6488], ["Ti", 0.9053, 0.0503, 0.2349], ["O", 0.8837, 0.7148, 0.1217], ["N", 0.1974, 0.355, 0.0799], ["N", 0.2096, 0.3183, 0.6325], ["Ti", 0.1734, 0.4759, 0.5608], ["O", 0.3734, 0.107, 0.0033], ["O", 0.8387, 0.6253, 0.489], ["N", 0.966, 0.4156, 0.2231], ["B", 0.6942, 0.509, 0.2068], ["N", 0.8977, 0.8907, 0.3232], ["O", 0.7399, 0.0234, 0.132], ["O", 0.7641, 0.8325, 0.9485], ["Ti", 0.9013, 0.823, 0.8365], ["N", 0.4899, 0.7023, 0.8846], ["Ti", 0.5181, 0.789, 0.2633], ["N", 0.9389, 0.6592, 0.913], ["O", 0.7608, 0.5701, 0.2895], ["B", 0.2687, 0.4271, 0.9968], ["N", 0.3058, 0.3628, 0.8898], ["O", 0.558, 0.162, 0.2657], ["O", 0.5728, 0.2511, 0.0309], ["Ti", 0.1389, 0.6449, 0.3688], ["Ti", 0.7829, 0.86, 0.0995], ["Ti", 0.832, 0.2165, 0.569], ["B", 0.9679, 0.678, 0.0337], ["N", 0.7563, 0.2005, 0.7183], ["O", 0.7554, 0.5856, 0.7243], ["O", 0.488, 0.2005, 0.7438], ["Ti", 0.3059, 0.9895, 0.0978], ["N", 0.6066, 0.0457, 0.8964], ["Ti", 0.9063, 0.4849, 0.3834], ["Ti", 0.5632, 0.8667, 0.5588], ["O", 0.0562, 0.1938, 0.875], ["O", 0.8427, 0.0865, 0.9078], ["O", 0.7975, 0.9006, 0.7232], ["O", 0.6591, 0.1978, 0.4896], ["O", 0.8774, 0.064, 0.5248], ["O", 0.4144, 0.8033, 0.5767], ["O", 0.68, 0.7876, 0.2291], ["O", 0.8389, 0.3607, 0.4635], ["Ti", 0.2583, 0.6735, 0.1197], ["Ti", 0.8858, 0.2508, 0.8269], ["O", 0.5307, 0.3788, 0.3891], ["O", 0.1772, 0.7882, 0.2634], ["O", 0.7232, 0.8153, 0.4809], ["O", 0.971, 0.2425, 0.663], ["O", 0.0827, 0.6892, 0.0797], ["Ti", 0.0016, 0.9726, 0.4674], ["O", 0.8125, 0.19, 0.2827], ["Ti", 0.7072, 0.037, 0.7578], ["Ti", 0.4848, 0.5929, 0.0129], ["N", 0.3871, 0.1177, 0.4605], ["O", 0.2801, 0.8341, 0.0235], ["Ti", 0.34, 0.7889, 0.8675], ["O", 0.2884, 0.0565, 0.2566], ["O", 0.0656, 0.8369, 0.5229], ["O", 0.9074, 0.4096, 0.8243], ["O", 0.1322, 0.0827, 0.542], ["Ti", 0.6962, 0.1324, 0.008], ["O", 0.162, 0.0611, 0.0406], ["N", 0.5772, 0.0114, 0.6412], ["Ti", 0.7868, 0.7199, 0.6202], ["N", 0.9529, 0.9327, 0.1034], ["Ti", 0.0043, 0.0454, 0.9772], ["O", 0.4712, 0.5717, 0.6544], ["O", 0.5294, 0.9153, 0.389], ["O", 0.3526, 0.4739, 0.4726], ["O", 0.0574, 0.057, 0.3289], ["O", 0.9779, 0.6774, 0.3239], ["Ti", 0.9305, 0.5647, 0.776], ["Ti", 0.1322, 0.184, 0.6831], ["Ti", 0.6501, 0.3894, 0.0113], ["Ti", 0.4542, 0.0469, 0.318], ["O", 0.2193, 0.7467, 0.7688], ["B", 0.4462, 0.3941, 0.4792], ["N", 0.3079, 0.5533, 0.016], ["O", 0.5698, 0.4812, 0.8889], ["O", 0.4579, 0.329, 0.5835], ["N", 0.7949, 0.2965, 0.9955], ["O", 0.4266, 0.6969, 0.1503], ["Ti", 0.3971, 0.6471, 0.5214], ["Ti", 0.1362, 0.3998, 0.2372], ["O", 0.1911, 0.2771, 0.3394], ["Ti", 0.4432, 0.0767, 0.8481], ["N", 0.0748, 0.4865, 0.4222], ["N", 0.0806, 0.5478, 0.6807]]}, "structure_after_r2scan": {"lattice_angstrom": [[10.992, 0.05, 0.023], [0.05, 11.193, -0.07], [0.023, -0.07, 11.102]], "sites_fractional": [["N", 0.9384, 0.73, 0.6946], ["O", 0.2159, 0.5543, 0.2438], ["O", 0.4866, 0.6829, 0.3856], ["O", 0.9671, 0.1617, 0.1187], ["N", 0.2712, 0.1569, 0.7871], ["O", 0.4516, 0.9281, 0.1761], ["Ti", 0.5159, 0.1611, 0.5713], ["Ti", 0.3489, 0.3036, 0.7387], ["Ti", 0.2185, 0.1335, 0.396], ["O", 0.7129, 0.3788, 0.2112], ["Ti", 0.5779, 0.6134, 0.7658], ["O", 0.0234, 0.9272, 0.8593], ["N", 0.6195, 0.537, 0.1114], ["Ti", 0.8723, 0.2952, 0.1594], ["Ti", 0.2154, 0.2163, 0.9488], ["O", 0.6149, 0.7533, 0.6701], ["Ti", 0.6505, 0.269, 0.3382], ["Ti", 0.019, 0.8061, 0.213], ["N", 0.2204, 0.6502, 0.5184], ["O", 0.3872, 0.9307, 0.8107], ["Ti", 0.8039, 0.7384, 0.3574], ["Ti", 0.1123, 0.716, 0.6503], ["Ti", 0.9086, 0.0511, 0.2363], ["O", 0.8831, 0.7164, 0.1203], ["N", 0.1999, 0.3524, 0.0799], ["N", 0.2124, 0.3171, 0.6287], ["Ti", 0.1754, 0.4758, 0.5612], ["O", 0.3767, 0.1084, 0.002], ["O", 0.8393, 0.6265, 0.4901], ["N", 0.9683, 0.4123, 0.227], ["B", 0.6944, 0.5072, 0.2089], ["N", 0.8972, 0.8892, 0.3234], ["O", 0.7392, 0.0236, 0.131], ["O", 0.7628, 0.8328, 0.949], ["Ti", 0.9005, 0.8226, 0.838], ["N", 0.4881, 0.7023, 0.8875], ["Ti", 0.517, 0.7888, 0.2638], ["N", 0.9422, 0.6605, 0.9122], ["O", 0.7601, 0.5692, 0.2915], ["B", 0.2696, 0.426, 0.9975], ["N", 0.3028, 0.3639, 0.8885], ["O", 0.5598, 0.1614, 0.2616], ["O", 0.5736, 0.2534, 0.0288], ["Ti", 0.1377, 0.6419, 0.3693], ["Ti", 0.7817, 0.8615, 0.1003], ["Ti", 0.8323, 0.2166, 0.5693], ["B", 0.9687, 0.6784, 0.0335], ["N", 0.7569, 0.1996, 0.7193], ["O", 0.7524, 0.5893, 0.7257], ["O", 0.4922, 0.2022, 0.7446], ["Ti", 0.309, 0.9908, 0.0937], ["N", 0.608, 0.0462, 0.8948], ["Ti", 0.9039, 0.4846, 0.3873], ["Ti", 0.5575, 0.8674, 0.5563], ["O", 0.0552, 0.198, 0.8759], ["O", 0.8438, 0.0883, 0.9084], ["O", 0.7946, 0.8965, 0.7227], ["O", 0.6604, 0.1971, 0.4888], ["O", 0.8765, 0.0626, 0.5278], ["O", 0.4076, 0.8046, 0.5758], ["O", 0.68, 0.7868, 0.2291], ["O", 0.8373, 0.3614, 0.4654], ["Ti", 0.2577, 0.6724, 0.1214], ["Ti", 0.8851, 0.2532, 0.8283], ["O", 0.5333, 0.3785, 0.3904], ["O", 0.1782, 0.7845, 0.2657], ["O", 0.7198, 0.8138, 0.4813], ["O", 0.9712, 0.2452, 0.6624], ["O", 0.0843, 0.687, 0.0798], ["Ti", 0.0024, 0.9719, 0.4689], ["O", 0.8132, 0.1892, 0.2844], ["Ti", 0.7075, 0.0362, 0.7547], ["Ti", 0.4859, 0.5913, 0.0131], ["N", 0.3884, 0.1189, 0.4583], ["O", 0.2793, 0.8351, 0.0242], ["Ti", 0.3397, 0.793, 0.8685], ["O", 0.289, 0.0596, 0.2532], ["O", 0.0655, 0.8381, 0.526], ["O", 0.8962, 0.4124, 0.8186], ["O", 0.1328, 0.0836, 0.54], ["Ti", 0.6959, 0.1323, 0.0085], ["O", 0.1639, 0.0622, 0.0336], ["N", 0.5759, 0.0122, 0.6398], ["Ti", 0.7829, 0.7217, 0.6215], ["N", 0.956, 0.9315, 0.1031], ["Ti", 0.0028, 0.0417, 0.9782], ["O", 0.465, 0.5723, 0.6578], ["O", 0.5245, 0.915, 0.3874], ["O", 0.3532, 0.4737, 0.4736], ["O", 0.0572, 0.0556, 0.3287], ["O", 0.9768, 0.6753, 0.3219], ["Ti", 0.9303, 0.5649, 0.7753], ["Ti", 0.1333, 0.1865, 0.68], ["Ti", 0.6529, 0.3893, 0.0103], ["Ti", 0.4549, 0.048, 0.3139], ["O", 0.2184, 0.747, 0.7708], ["B", 0.4476, 0.3937, 0.4802], ["N", 0.3104, 0.549, 0.0208], ["O", 0.5716, 0.4841, 0.8906], ["O", 0.4591, 0.3287, 0.5838], ["N", 0.7994, 0.2964, 0.9966], ["O", 0.4263, 0.6974, 0.1497], ["Ti", 0.3967, 0.6478, 0.5229], ["Ti", 0.1401, 0.3977, 0.2365], ["O", 0.1915, 0.2781, 0.3414], ["Ti", 0.4443, 0.0774, 0.8455], ["N", 0.0731, 0.4874, 0.4257], ["N", 0.0834, 0.5484, 0.6834]]}, "run_times": ["r²SCAN and HSE06 on the channel's crystal in our DFT code (8 atoms): 8 s on 16 vCPUs (Intel Xeon).", "melt and quench of the insulator on the channel with PET-MAD, 10 runs (286 atoms): 912 to 1,858 s each on 16 vCPUs (AMD EPYC, Intel Xeon).", "r²SCAN relaxation of the stack in our DFT code, 10 runs (382 atoms): 251 to 550 s each on 16 vCPUs (AMD EPYC, Intel Xeon).", "melt, quench and vibrations of the glass with PET-MAD, on its energy's gradient, 6 runs (108 atoms): 3,358 to 4,838 s each on 4 vCPUs (AMD EPYC).", "r²SCAN relaxation of the glass in our DFT code, 6 runs (108 atoms): 186 to 357 s each on 16 vCPUs (AMD EPYC, Intel Xeon).", "levels of the glass in our DFT code, once with HSE06 and twice with dielectric-dependent PBE0, 6 runs (108 atoms): 272 to 725 s each on 16 vCPUs (AMD EPYC, Intel Xeon)."]}